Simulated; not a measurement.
{"formula": "Ba2PtCu", "space_group": "R3m", "property": "electron–phonon coupling and superconductivity", "method": {"name": "Harmonic phonons and their coupling to the electrons by linear response in PBEsol, with spin–orbit coupling, and then the isotropic Eliashberg equations, with an assumed μ* of 0.13, the conventional value (arXiv:cond-mat/9604124), which we take at the phonons' root mean square energy", "program": "dft", "known_error": "In our tests on 11 heavy superconductors it gave 0.4 to 3.4 times the measured transition temperatures, and typically 0.8 times."}, "notes": ["The mesh of phonons stands for a supercell 13 Å wide. The electrons' smearing of 0.4 eV, with which the phonons were calculated, can hide a weak charge-density wave. For the sums over the Fermi surface, the phonons and their coupling were interpolated onto a much denser mesh.", "With an eighth of the points on the mesh for the Fermi surface, λ comes out within 1%. The full mesh's density of states is within 3% of the converged one. The phonons' own mesh wasn't refined. At q = (0, 0, 1.5) and q = (0.5, 0, 0.5) in the reciprocal axes of the cell that is given, where a distortion would double the primitive cell, the phonons are merely interpolated, so an instability there could be missed.", "A transition temperature of zero means that none was found down to 0.1 K.", "It's in PBEsol since we don't run r²SCAN's linear response with spin–orbit coupling."], "caution": "Some of these results are doubtful; see the notes after them.", "structure": {"cell": {"a": 4.465, "c": 24.947}, "sites": [["Ba", "3a", 0, 0, 0], ["Ba", "3a", 0, 0, 0.1615], ["Pt", "3a", 0, 0, 0.4139], ["Cu", "3a", 0, 0, 0.7475]], "relaxed_in": "r²SCAN+rVV10", "starting_structure": "a calculated one from the Alexandria database"}, "values": {"electron_phonon_coupling_lambda": 0.35, "lambda_by_the_element_that_moves": {"Ba": 0.19, "Pt": 0.1, "Cu": 0.06}, "three_lowest_branches_share_of_lambda_percent": 43, "most_strongly_coupled_share_of_the_zone_that_gives_half_of_lambda_percent": 44, "superconducting_temperature_K": 0.0, "superconducting_temperature_at_other_mu_star_K": {"0.10": 0.13, "0.16": 0}, "superconducting_temperature_anisotropic_K": 0.0, "sommerfeld_coefficient_with_phonon_enhancement_mJ_per_K2_per_mol_of_formula_units": 13, "states_of_both_spins_at_fermi_level_per_eV_per_atom": 1.04, "plasma_energy_eV": 3.1, "root_mean_square_fermi_speed_1e6_m_per_s": 0.35, "coupling_weighted_logarithmic_mean_phonon_energy_meV": 7.7, "coupling_weighted_root_mean_square_phonon_energy_meV": 9.9, "lambda_times_mean_square_phonon_energy_meV2": 34, "phonon_energy_below_which_half_of_lambda_lies_meV": 7.8, "highest_phonon_energy_meV": 21}, "ground_state": {"method": "r²SCAN+rVV10", "program": "dft", "energy_above_hull_meV_per_atom": 51, "magnetic_order": "none"}, "notes_on_the_results": {"notes": ["The values aren't for the structure given, but for the one to which it relaxes again in PBEsol without dispersion forces or spin–orbit coupling, where its volume is 2.8% smaller.", "The density of states is averaged over much less than 0.1 eV, and a mean over that range differs from it.", "The Fermi level lies on a narrow peak, where the density of states is 31% above its mean over about 0.2 eV either way. The smeared phonons don't feel that peak, and scattering would wash it out, so λ may be too high."]}, "run_times": {"this_property": ["PBEsol single point (4 atoms, 64 k-points): 5 s on 4 vCPUs (Intel Xeon).", "PBEsol relaxation (4 atoms, 338 k-points, 5 steps): 16 s on 4 vCPUs (Intel Xeon).", "PBEsol relaxation (4 atoms, 1,728 k-points, 5 steps): 33 s on 16 vCPUs (Intel Xeon).", "PBEsol+SOC DFPT electron–phonon coupling with its ground state, Boltzmann resistivity and Eliashberg equations (4 atoms, 432 k-points, 16-point q-mesh, 8,192-point fine k- and q-mesh): 21 min on 60 vCPUs (Intel Xeon).", "Together these used 21 vCPU-hours."]}}